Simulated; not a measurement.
{"formula": "Ti2FePtSb2", "space_group": "I-42d", "property": "point defect", "of": {"defect": "Ge on Sb's site"}, "method": {"name": "HSE06 supercell at one k-point, with the atoms held where r²SCAN left them after a search in PBEsol, and corrected for its size", "program": "VASP 6.6.1, with our DFT code for the band gap and the permittivities, and pydefect 0.10.1 for the correction"}, "notes": ["Charges from +1 to −1 were calculated, in a supercell of 60 atoms whose images lie 11.3 Å apart. There, at one mean-value k-point, away from Γ, VASP relaxed nine defect structures with PBEsol, and then, with r²SCAN, the best at each charge that the defect held. A relaxation stops, often at its first step in the second functional, once it is predicted to gain under 4 meV more in the first or 8 meV in the second, and that gain is counted. One that runs out of steps may have up to 50 meV left. The size correction (after Kumagai and Oba) uses a static permittivity of 32 to 34 by axis.", "HSE06 may make the gap of a non-magnetic compound of Fe far too wide, as it does pyrite's by over 1 eV, so levels may lie nearer one edge or both than is given."], "caution": "Some of these results are doubtful; see the notes after them.", "values": {"host_band_gap_eV": 1.59, "stable_charges": null, "transition_levels": null}, "structure": {"cell": {"a": 6.056, "c": 11.966}, "sites": [["Ti", "8d", 0.2374, 0.25, 0.125], ["Fe", "4a", 0, 0, 0], ["Pt", "4b", 0, 0, 0.5], ["Sb", "8d", 0.769, 0.25, 0.125]], "relaxed_in": "r²SCAN", "starting_structure": "a calculated one from the Open Quantum Materials Database"}, "ground_state": {"method": "r²SCAN", "program": "our DFT code", "energy_above_hull_meV_per_atom": 0, "magnetic_order": "none"}, "notes_on_the_results": {"notes": ["VASP then ran HSE06 on three of the defect's structures and on the perfect cell, with the atoms held. Those are the states that were stable in r²SCAN or might become so, and the hybrid hasn't tested any other charge. The valence-band top is the perfect cell's highest level, moved by r²SCAN's step from its k-point to the true top, and the gap of 1.6 eV is HSE06's by our DFT code. These values leave out spin–orbit coupling, which narrows the ground state's gap by 0.05 eV.", "The defect seems to be neutral at every Fermi level, with no level found in the gap. No positive state was found to be stable in the gap. No negative state was found to be stable in the gap.", "Counting from the valence-band top, the study from r²SCAN's energies, in the same gap, has (0/−1) at 0.15 eV.", "At a charge of 0, with one unpaired electron, it has 2 Fe at 2.47 to 2.49 Å, 2 Pt at 2.63 Å and 5 Ti at 2.75 to 2.97 Å, where Sb had 2 Fe at 2.55 Å, 2 Pt at 2.68 Å and 5 Ti at 2.84 to 3.03 Å.", "At a charge of 0 the host's own atoms have taken moments in the hybrid, which the runs without spin lack. That can make it far too stable, so these levels and energies can't be trusted. This method has missed carriers that trap themselves on low-spin Co in its oxides, so it may miss one on Fe and Pt here, and a level near a band edge may in truth be deeper.", "In our runs such a defect very seldom keeps an odd electron at every Fermi level, so another stable charge and its level may well have been missed. Only the nearest neighbours are listed, so longer bonds may be left out.", "The remaining notes are on the crystal's structure and ground state.", "Without spin–orbit coupling, a narrow gap in r²SCAN of a compound of Sb, Te, Hg or Tl can be too wide as well as too narrow."], "on_the_method": {"known_error": "Only two deep acceptors' levels were checked, which were 0.06 and 0.13 eV deeper than measured."}}, "run_times": {"this_property": ["Our DFT code, r²SCAN single point (12 atoms, 75 k-points): 9 s on 4 vCPUs (AMD EPYC).", "Our DFT code, HSE06 single point with band energies (12 atoms, 75 k-points, bands at 4 k-points): 1.8 min on 16 vCPUs (AMD EPYC).", "Our DFT code, r²SCAN single point with band energies (12 atoms, 5×5×5 k-mesh, bands at 4 k-points): 9 s on 4 vCPUs (AMD EPYC).", "Our DFT code, r²SCAN DFPT Γ-point phonons, permittivity and Born charges with their ground state (12 atoms, 5×5×5 k-mesh, further k-points of its own for the field's response): 55 s on 16 vCPUs (AMD EPYC).", "pydefect, finite-size charge corrections, 10 runs: 2 to 3 s each on 4 vCPUs (AMD EPYC), summing to 23 s.", "Its runs, timed or not, include those on the perfect crystal, and the semilocal search for the defect's structures."]}}